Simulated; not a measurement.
{"series": "H replaced by Br (1/6 for each (1×1) cell), on H-ended (110) faces of the class: group IV", "what_changes": "the material, and with it the slab's cell and thickness", "about": "These values are gathered from the members' own records, and the series may have further members that aren't given here. A pair of members is compared in the methods that have both. The methods disagree on it if two put it in opposite orders, each by more than any stated margin, and it's otherwise too close to tell if one is within that margin. Signs are counted likewise. A percentage is null where the mean size is within the margin. Agreement between methods doesn't show that they're right.", "quantities": [{"quantity": "the mean energy of H(surface) + HBr(g) → Br(surface) + H₂(g), in eV", "methods_and_checks": ["r²SCAN+rVV10, on the lowest structures that a search on learned potentials and DFT's relaxations found. A mean or a change counts from the starting surface. RPBE, rev-vdW-DF2 and HSE06 are single points on the r²SCAN+rVV10 structures and lattice, and of those only rev-vdW-DF2 has dispersion. The cell keeps the untreated lattice, so a modified layer can be strained. Energies have no zero-point, thermal or spin–orbit terms, and none is a barrier. Against measurements, r²SCAN+rVV10 overbound atoms on metals by a mean 12% of their bonds (28% for halogens), where RPBE erred by 5%, and its shifts of levels were off by 38%. Both missed our marks. No binding energy was checked on a semiconductor."], "members": [{"member": "Ge(110), with one H on each top Ge atom, at 0.7 per nm²", "note": "The added atoms lie on the surface, and break none of its back bonds.", "r²SCAN+rVV10": -0.91, "RPBE": -0.63, "rev-vdW-DF2": -0.93, "HSE06": -0.67}, {"member": "Si(110), with one H on each top Si atom, at 0.8 per nm²", "note": "The added atoms lie on the surface, and break none of its back bonds.", "r²SCAN+rVV10": -0.89, "RPBE": -0.57, "rev-vdW-DF2": -0.89, "HSE06": -0.65}], "agreement": {"margin": 0.03, "all methods": {"on_each_member's_sign": {"agree": 2, "disagree": 0}, "on_each_pair's_order": {"agree": 0, "disagree": 0, "too_close_to_tell": 1}}, "RPBE against r²SCAN+rVV10": {"on_each_member's_sign": {"agree": 2, "disagree": 0}, "on_each_pair's_order": {"agree": 0, "disagree": 0, "too_close_to_tell": 1}, "mean_difference": 0.3, "mean_absolute_difference_as_percent_of_the_mean_size": 33.3, "mean_absolute_difference_in_changes_between_members_as_percent_of_their_mean_size": null}, "rev-vdW-DF2 against r²SCAN+rVV10": {"on_each_member's_sign": {"agree": 2, "disagree": 0}, "on_each_pair's_order": {"agree": 0, "disagree": 0, "too_close_to_tell": 1}, "mean_difference": -0.01, "mean_absolute_difference_as_percent_of_the_mean_size": 1.1, "mean_absolute_difference_in_changes_between_members_as_percent_of_their_mean_size": null}, "HSE06 against r²SCAN+rVV10": {"on_each_member's_sign": {"agree": 2, "disagree": 0}, "on_each_pair's_order": {"agree": 0, "disagree": 0, "too_close_to_tell": 1}, "mean_difference": 0.24, "mean_absolute_difference_as_percent_of_the_mean_size": 26.7, "mean_absolute_difference_in_changes_between_members_as_percent_of_their_mean_size": null}}}, {"quantity": "the rise of the vacuum level over the slab's inside, in eV", "methods_and_checks": ["r²SCAN+rVV10, on the lowest structures that a search on learned potentials and DFT's relaxations found. A mean or a change counts from the starting surface. RPBE, rev-vdW-DF2 and HSE06 are single points on the r²SCAN+rVV10 structures and lattice, and of those only rev-vdW-DF2 has dispersion. The cell keeps the untreated lattice, so a modified layer can be strained. Energies have no zero-point, thermal or spin–orbit terms, and none is a barrier. Against measurements, r²SCAN+rVV10 overbound atoms on metals by a mean 12% of their bonds (28% for halogens), where RPBE erred by 5%, and its shifts of levels were off by 38%. Both missed our marks. No binding energy was checked on a semiconductor."], "members": [{"member": "Ge(110), with one H on each top Ge atom, at 0.7 per nm²", "r²SCAN+rVV10": 0.24, "RPBE": 0.23, "rev-vdW-DF2": 0.23, "HSE06": 0.25}, {"member": "Si(110), with one H on each top Si atom, at 0.8 per nm²", "r²SCAN+rVV10": 0.17, "RPBE": 0.16, "rev-vdW-DF2": 0.17, "HSE06": 0.18}], "agreement": {"margin": 0.03, "all methods": {"on_each_member's_sign": {"agree": 2, "disagree": 0}, "on_each_pair's_order": {"agree": 1, "disagree": 0}}, "RPBE against r²SCAN+rVV10": {"on_each_member's_sign": {"agree": 2, "disagree": 0}, "on_each_pair's_order": {"agree": 1, "disagree": 0}, "mean_difference": -0.01, "mean_absolute_difference_as_percent_of_the_mean_size": 4.9, "mean_absolute_difference_in_changes_between_members_as_percent_of_their_mean_size": 0.0}, "rev-vdW-DF2 against r²SCAN+rVV10": {"on_each_member's_sign": {"agree": 2, "disagree": 0}, "on_each_pair's_order": {"agree": 1, "disagree": 0}, "mean_difference": -0.005, "mean_absolute_difference_as_percent_of_the_mean_size": 2.4, "mean_absolute_difference_in_changes_between_members_as_percent_of_their_mean_size": 14.3}, "HSE06 against r²SCAN+rVV10": {"on_each_member's_sign": {"agree": 2, "disagree": 0}, "on_each_pair's_order": {"agree": 1, "disagree": 0}, "mean_difference": 0.01, "mean_absolute_difference_as_percent_of_the_mean_size": 4.9, "mean_absolute_difference_in_changes_between_members_as_percent_of_their_mean_size": 0.0}}}]}